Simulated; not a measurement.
{"formula": "MgGaSnS4", "space_group": "Imma", "property": "band gap", "method": {"name": "HSE06, without phonons or spin–orbit coupling, but for the values that name the coupling", "program": "dft", "known_error": "In our tests HSE06 closed several narrow gaps, of up to 0.3 eV, and an optical one of 0.75 eV. A zero can also be false where the real crystal has a lower symmetry."}, "notes": ["The calculation keeps the crystal's symmetry, so it could miss a gap that needs orbitals or charges to order, or atoms to pair."], "structure": {"cell": {"a": 7.38, "b": 7.549, "c": 10.638}, "sites": [["Mg", "4a", 0, 0, 0], ["Ga", "4e", 0, 0.25, 0.6203], ["Sn", "4c", 0.25, 0.25, 0.25], ["S", "8h", 0, 0.0058, 0.7551], ["S", "8i", 0.2409, 0.25, 0.0001]], "relaxed_in": "r²SCAN", "starting_structure": "a calculated one from the Alexandria database"}, "values": {"band_gap_eV": 0.0, "band_gap_with_spin_orbit_eV": 0.0}, "ground_state": {"method": "r²SCAN", "program": "dft", "energy_above_hull_meV_per_atom": 94, "band_gap_eV": 0.0, "band_gap_with_spin_orbit_eV": 0.0, "magnetic_order": "none"}, "notes_on_the_results": {"notes": ["When HSE06 is made self-consistent with spin–orbit coupling, there is still no gap."]}, "run_times": {"this_property": ["HSE06 single point with band energies (14 atoms, 4×4×4 k-mesh, bands at 4 k-points): 31 s on 16 vCPUs (AMD EPYC).", "r²SCAN+SOC single point with band energies (14 atoms, 5×5×5 k-mesh, with a search for the band edges over many further k-points): 19 s on 16 vCPUs (AMD EPYC).", "HSE06+SOC single point with band energies (14 atoms, 4×4×4 k-mesh, bands at 2 k-points): 1.9 min on 32 vCPUs (AMD EPYC).", "Together these used 73 vCPU-minutes."]}}